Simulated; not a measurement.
{"formula": "NdOsO4", "space_group": "Pna2_1", "property": "band gap and magnetic moments under pressure", "method": {"name": "r²SCAN, from cells of slightly less and more volume with the shape and atoms relaxed, at 0 K", "program": "our DFT code", "known_error": "In our tests of r²SCAN on nine mostly stiff crystals without moments, the gap's dE/d ln V was on average 1.0 eV from the measured one and its dE/dP 7 meV per GPa, though a soft crystal's error per GPa can be many times that, and those tests say nothing of a magnet's slopes; none of those tests used our PAW files with 4f in the core."}, "notes": ["With 4f held in the core, the band edges are those of the other electrons, and the real crystal may have a 4f level between them.", "The slopes leave out spin–orbit coupling, which can change them.", "The remaining notes are on the crystal's structure and ground state.", "Nd is calculated as trivalent, with its 4f electrons held in the core, so their moment and levels are left out. Its PAW file is pslibrary's, regenerated with an added f projector that was set by agreement with VASP.", "With spin–orbit coupling a gap in r²SCAN is usually too narrow, so it needn't be nearer the real one than the gap without.", "The ground state's values with spin–orbit coupling are our DFT code's without it, plus the changes that VASP finds in r²SCAN, since our DFT code can't add it with our PAW files that hold 4f electrons in the core.", "The magnetic orders were compared without spin–orbit coupling, which is strong on Os, and can change which is lowest.", "r²SCAN can choose the wrong magnetic order, or give one to a crystal that really has none."], "caution": "Some of these results are doubtful; see the notes after them.", "structure": {"cell": {"a": 14.919, "b": 7.559, "c": 5.493}, "sites": [["Nd", "4a", 0.0619, 0.123, 0], ["Nd", "4a", 0.0992, 0.6197, 0.0608], ["Os", "4a", 0.1655, 0.3732, 0.5656], ["Os", "4a", 0.1686, 0.8736, 0.5718], ["O", "4a", 0.0517, 0.3993, 0.7516], ["O", "4a", 0.0597, 0.8445, 0.7687], ["O", "4a", 0.0841, 0.8968, 0.2949], ["O", "4a", 0.1041, 0.3417, 0.2701], ["O", "4a", 0.1612, 0.1237, 0.6497], ["O", "4a", 0.1681, 0.6241, 0.479], ["O", "4a", 0.2219, 0.8268, 0.8931], ["O", "4a", 0.2266, 0.4215, 0.8762]], "relaxed_in": "r²SCAN", "starting_structure": "a measured one from the Crystallography Open Database"}, "values": {"gap_slope_with_pressure_meV_per_GPa": 0.7, "gap_slope_with_log_volume_eV": -0.13, "least_direct_gap_slope_with_log_volume_eV": -0.27, "log_moment_slope_with_log_volume": 0.26, "hydrostatic_bulk_modulus_GPa": 172}, "ground_state": {"method": "r²SCAN", "program": "our DFT code", "energy_above_hull_meV_per_atom": 0, "band_gap_eV": 1.02, "band_gap_with_spin_orbit_eV": 0.72, "magnetic_order_without_4f_moments": "ferrimagnetic"}, "notes_on_the_results": {"notes": ["With 2% less and more volume (steps of 0.02 in ln V), and the shape and atoms relaxed, in the same magnetic order, the pressure changes by +3.59 and −3.30 GPa, which is a bulk modulus of 172 GPa. Each 1% of volume changes a by 0.58%, b by 0.23% and c by 0.18%.", "The r²SCAN gap changes by +4 meV when squeezed and by −1 meV when stretched, so dE/d ln V is −0.13 eV and dE/dP is 0.7 meV per GPa. The two sides differ, so that slope is rough.", "The least direct gap changes by +6 meV when squeezed and by −5 meV when stretched, so its dE/d ln V is −0.27 eV and its dE/dP is 1.6 meV per GPa.", "The integral of the spin density's size, which is 0.38 μB per atom, changes by −0.53% when squeezed and by +0.51% when stretched, so d ln m/d ln V is 0.26.", "A slope of under 1 eV in the volume is within the method's error, so even its sign is unsure.", "The remaining notes are on the crystal's structure and ground state.", "The ground state's band edges weren't searched for again with spin–orbit coupling, so its gap with that may be too wide.", "Without a U, the gap in r²SCAN of a compound with moments on an open d shell can be several times too narrow."]}, "run_times": {"this_property": ["Our DFT code, r²SCAN relaxation in a fixed cell, 6 runs (48 atoms, 64 k-points, spin-polarised): from 4.0 min (3 steps) to 7.4 min (5 steps) on 16 vCPUs (Intel Xeon), summing to 29 min.", "Our DFT code, r²SCAN single point with band energies, 3 runs (48 atoms, 64 k-points, spin-polarised): from 1.7 min (bands at 30 k-points) to 2.2 min (bands at 29 k-points) on 16 vCPUs (Intel Xeon), summing to 6.0 min.", "Together these used 9.5 vCPU-hours."]}}